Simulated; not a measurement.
{"formula": "NpIn3", "space_group": "Pm-3m", "property": "Mössbauer parameters", "of": {"nucleus": "237Np"}, "method": {"name": "r²SCAN", "program": "dft", "known_error": "In our tests its isomer shifts missed 6 measured ones by 6 mm/s on average, of a range of 92."}, "notes": ["The parameters are for atoms at rest. They are calculated with harder PAW data than usual. Velocities are for the γ ray of 59.54 keV. The coupling is eQVzz, for the ground level's tabulated quadrupole moment Q of +3886 mb (Stone, IAEA, INDC(NDS)-0833, 2021).", "The isomer shift is against NpAl₂, from the density at the nucleus by a straight line that is fitted to the measured shifts of 6 sites. So few sites, of which only one is in a metal, make the known error itself unsure. The one of Np(VI) was missed by 16 mm/s when it was left out of the fit. We haven't compared this nucleus's calculated couplings with measured ones.", "Spin–orbit coupling is left out, which can move the gradients at and beside Np and In. In our tests it moved some heavy elements' by next to nothing, and Bi's in Bi₂Se₃ by over half.", "The gradients are those of the magnetic state, whose order, uneven filling of the orbitals or slight distortion can give a site a gradient or an asymmetry that the structure's symmetry forbids.", "The remaining notes are on the crystal's structure and ground state.", "A partly filled 5f shell has several states in r²SCAN, and a calculation can end in one that is up to 0.1 eV per atom above the lowest, with another gap and another ranking of the magnetic orders. In our tests, r²SCAN's volumes for metals with moments on uranium, plutonium or americium ran from 6% too small to 15% too large.", "The ground state's moments on neptunium are the spins alone, without the orbital moments that spin–orbit coupling brings. The real moments on neptunium, and their order, may be quite different, and in many such metals they vanish.", "DFT can miss strong correlation in the 5f bands of neptunium, so the real states at the Fermi level may be quite different.", "r²SCAN can give a metal moments that are too large, or that the real one lacks, and can choose the wrong order."], "caution": "The crystal's structure or ground state is in some doubt; see the notes after the results.", "structure": {"cell": {"a": 4.638}, "sites": [["Np", "1a", 0, 0, 0], ["In", "3c", 0, 0.5, 0.5]], "relaxed_in": "r²SCAN", "starting_structure": "a calculated one from the Materials Project"}, "values": {"sites": {"Np": {"isomer_shift_mm_per_s": 17, "quadrupole_coupling_mm_per_s": null}}}, "ground_state": {"method": "r²SCAN", "program": "dft", "energy_above_hull_meV_per_atom": 0, "magnetic_order": "antiferromagnetic", "kind_of_order_is_decided_in_this_method": false}, "notes_on_the_results": {"notes": ["At Np the calculation gives a quadrupole coupling eQVzz of −3.01 mm/s, from Vzz = −1.54 along ⟨100⟩ and η = 0, with Vzz in 10²¹ V/m².", "No quadrupole coupling is given as a value, since the f shell may be partly filled, and this calculation can't be relied on for which of its orbitals are filled.", "No hyperfine field is given, since at Np it usually comes mostly from the 5f electrons' orbital moment, which needs spin–orbit coupling.", "The structure's symmetry would allow no gradient at Np, but the magnetic order, or a distortion too slight to be shown, breaks that symmetry.", "The remaining notes are on the crystal's structure and ground state.", "Its orders lie further apart than couplings of spins could put them, mostly by their fillings of the 5f orbitals, so the order is in doubt."]}, "run_times": {"this_property": ["r²SCAN single point with electric field gradients, 2 runs (8 atoms, spin-polarised, 800 eV cutoff): 48 s (882 k-points) and 75 s (1,944 k-points) on 16 vCPUs (AMD EPYC)."]}}